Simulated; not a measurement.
{"formula": "TiVGeC", "space_group": "P-3m1", "property": "orbital make-up of the electronic states", "method": {"name": "r²SCAN, with Löwdin's projections of the states", "program": "our DFT code", "known_error": "In our tests on 61 crystals, our DFT code and VASP agreed within 0.05 eV on a centre and 1 point on a share nine times in ten, but another choice of orbitals often changes a share by 10 to 60% of itself, and typically moves a centre by 0.1 eV, or by 0.3 for an early metal's d and 0.7 for a metal's p."}, "notes": ["Our DFT code projects the states on free atoms' orbitals, made orthogonal by Löwdin's method, and our own script averages over energy, so counts and shares are approximate.", "A shell's centre is the mean energy of the middle 80% of its filled states, over all its element's atoms, and its marks are the means around their 10% and 90% points. Its count includes its share of the bonds, so a formally empty shell has one too.", "Energies are from the Fermi level, and states are counted down to −17 eV. A shell may have gaps between its marks, so its centre is a mean and needn't be a level. Weight in a distant band can pull a mark far out, and the centre too.", "Densities of states are of both spins, and are converged to about 5%, except beside narrow peaks and in dips. Those at the Fermi level are averaged over about 0.1 eV, so beside a steep edge they take in its tail.", "The rest of the states lies in shells that aren't named, such as most elements' outer s, or in no orbital, as between the atoms. Most metals' empty p shells aren't projected on, so their neighbours' counts and shares take in part of that weight."], "structure": {"cell": {"a": 3.042, "c": 12.472}, "sites": [["Ti", "2d", "1/3", "2/3", 0.0935], ["V", "2d", "1/3", "2/3", 0.4162], ["Ge", "2d", "1/3", "2/3", 0.7402], ["C", "1a", 0, 0, 0], ["C", "1b", 0, 0, 0.5]], "relaxed_in": "r²SCAN", "starting_structure": "a calculated one, made by putting other elements into a structure from the Materials Project or the Crystallography Open Database and relaxing it with the learned potential PET-OMat"}, "values": {"filled_shells": {"Ti 3d": {"electrons_per_atom": 2.9, "centre_eV": -2.74, "lower_mark_eV": null, "upper_mark_eV": -0.6}, "V 3d": {"electrons_per_atom": 3.9, "centre_eV": -2.66, "lower_mark_eV": -6.7, "upper_mark_eV": -0.4}, "Ge 4s": {"electrons_per_atom": 1.5, "centre_eV": -8.92, "lower_mark_eV": -11.3, "upper_mark_eV": -4.8}, "Ge 4p": {"electrons_per_atom": 2.9, "centre_eV": -3.49, "lower_mark_eV": null, "upper_mark_eV": -1.5}, "C 2p": {"electrons_per_atom": 3.3, "centre_eV": -4.13, "lower_mark_eV": -5.7, "upper_mark_eV": -2.7}}, "states_at_the_fermi_level_per_eV_per_atom": 0.36, "mean_states_per_eV_per_atom_in_ranges_from_the_fermi_level": {"−1.5 to 0 eV": 0.41, "−0.3 to 0 eV": 0.47, "0 to 0.3 eV": 0.46, "0 to 1.5 eV": 0.77}, "shares_at_the_fermi_level_percent": {"V 3d": 51, "Ti 3d": 31, "Ge 4p": 12, "C 2p": 3, "Ge 4s": 1, "the rest": 3}, "states_at_the_fermi_level_per_eV_per_atom_of_its_element": {"Ti 3d": 0.44, "V 3d": 0.72, "Ge 4s": 0.015, "Ge 4p": 0.17, "C 2p": 0.045}}, "ground_state": {"method": "r²SCAN", "program": "our DFT code", "energy_above_hull_meV_per_atom": 3, "magnetic_order": "none"}, "notes_on_the_results": {"notes": ["Part of Ti 3d lies far down, among the s bands, which pull its lower mark down to −7.2 eV, so that isn't given as a value.", "Part of Ge 4p lies far down, among the s bands, which pull its lower mark down to −7.9 eV, so that isn't given as a value.", "Within 1.5 eV of the Fermi level the density of states, per eV and atom and averaged over about 0.1 eV, is highest (1.29) at +1.30 eV. Within 1.5 eV of the Fermi level it is lowest (0.28) at −1.15 eV."]}, "run_times": {"this_property": ["Our DFT code, r²SCAN single point with density of states (8 atoms, 507 k-points, 3,750-point k-mesh for the density of states): 13 s on 16 vCPUs (AMD EPYC)."]}}